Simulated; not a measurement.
{"formula": "Pd12Pt5Ag", "space_group": "C2/m", "property": "electric field gradients and quadrupole couplings", "method": {"name": "r²SCAN", "program": "our DFT code", "known_error": "In our tests on 74 crystals, none a known magnet or with a U, 83 quadrupole couplings lay typically 10% from the measured ones, but small ones can be far off, and in four salts with nearly degenerate d orbitals Fe's Mössbauer splittings were mostly 1.6 to 3 times too large."}, "notes": ["The gradients are for atoms at rest. Vzz is the tensor's principal value of largest size. A coupling is the size of eQVzz/h, for the isotope's tabulated quadrupole moment Q (Stone, IAEA, INDC(NDS)-0833, 2021). A site's number counts its element's sites in the structure's order. The gradients are calculated with harder PAW data than usual, which can change the gradients at elements other than Pt by about a tenth.", "Spin–orbit coupling is left out, which can move the gradients at and beside Pt. In our tests it moved some heavy elements' by next to nothing, and Bi's in Bi₂Se₃ by over half.", "The gradients are those of the magnetic state, whose order, uneven filling of the orbitals or slight distortion can give a site a gradient or an asymmetry that the structure's symmetry forbids. Where it makes a site's atoms differ, the largest is given. An NQR line leaves out the hyperfine field of that order, which would split it.", "The remaining notes are on the crystal's structure and ground state.", "The magnetic orders were compared without spin–orbit coupling, which is strong on Pt, and can change which is lowest."], "caution": "Some of these results are doubtful; see the notes after them.", "values": {"sites": {"Pd1": {"Vzz_1e21_V_per_m2": -1.3, "asymmetry": 0.03, "isotope": "105Pd", "quadrupole_coupling_size_MHz": 20.8, "highest_NQR_line_MHz": 6.23}, "Pd2": {"Vzz_1e21_V_per_m2": -1.44, "asymmetry": 0.94, "isotope": "105Pd", "quadrupole_coupling_size_MHz": 23.0, "highest_NQR_line_MHz": 6.14}, "Pd3": {"Vzz_1e21_V_per_m2": 0.49, "asymmetry": 0.93, "isotope": "105Pd", "quadrupole_coupling_size_MHz": 7.83, "highest_NQR_line_MHz": 2.1}, "Pd4": {"Vzz_1e21_V_per_m2": -2.05, "asymmetry": 0.41, "isotope": "105Pd", "quadrupole_coupling_size_MHz": 32.8, "highest_NQR_line_MHz": 9.54}, "Ag": {"Vzz_1e21_V_per_m2": -0.65, "asymmetry": 0.82}}}, "structure": {"cell": {"a": 14.455, "b": 8.32, "c": 4.813, "beta": 109.65}, "sites": [["Pd", "4g", 0, 0.3329, 0], ["Pd", "4h", 0, 0.1648, 0.5], ["Pd", "8j", 0.1663, 0.167, 0.9987], ["Pd", "8j", 0.1672, 0.3338, 0.503], ["Pt", "2a", 0, 0, 0], ["Pt", "4i", 0.1653, 0, 0.4951], ["Pt", "4i", 0.3314, 0, 0.9901], ["Ag", "2d", 0, 0.5, 0.5]], "relaxed_in": "r²SCAN", "starting_structure": "a calculated one from the Alexandria database"}, "ground_state": {"method": "r²SCAN", "program": "our DFT code", "energy_above_hull_meV_per_atom": 15, "magnetic_order": "ferromagnetic"}, "notes_on_the_results": {"notes": ["At Pt1, a coarser mesh of k-points changes the gradient by 14%.", "At Pt2, a coarser mesh of k-points changes the gradient by 22%.", "At Pt3, a coarser mesh of k-points changes the gradient by 22%.", "By Löwdin's projections, Pt1's d orbitals hold 8.94 electrons, and dxy + dx²−y² − (dxz + dyz)/2 − dz² is +0.01, with z along the axis of Vzz; Pt2's d orbitals hold 8.96 electrons, and dxy + dx²−y² − (dxz + dyz)/2 − dz² is +0.06, with z along the axis of Vzz; Pt3's d orbitals hold 8.99 electrons, and dxy + dx²−y² − (dxz + dyz)/2 − dz² is +0.01, with z along the axis of Vzz. These counts move charge from anions to cations, so they compare only between sites with like neighbours, and to about 0.03 electron. A positive imbalance makes Vzz more positive, but uneven p orbitals, which aren't counted, often outweigh it.", "The gradient at Pd1, Pd2, Pd3, Pd4, Pt1, Pt2 and Pt3 is what is left of large parts that cancel. In our repeats of gradients over 0.3 × 10²¹ V/m² that passed our other checks, our DFT code's and VASP's sizes differed by over a quarter at 3 of 36 sites of Pd and 12 of 55 of Pt.", "At Pd1, Pd2, Pd3, Pd4 and Ag, a coarser mesh of k-points may change the gradient by up to a quarter, or by 0.04 × 10²¹ V/m² where it is small.", "Where the asymmetry is near 1, Vzz's sign and axis say little.", "The remaining notes are on the crystal's structure and ground state.", "DFT often gives a metal weak moments that the real one lacks, so this one's may not be real.", "Spin–orbit coupling takes the ground state's density of states at the Fermi level from 1.26 to 1.58 per eV per atom. So large a change may come from a sharp peak, and is then unreliable.", "Spin–orbit coupling takes the ground state's largest spin moment from 0.45 to 0.15 μB."]}, "run_times": {"this_property": ["Our DFT code, r²SCAN single point with electric field gradients, 2 runs (18 atoms, spin-polarised, 800 eV cutoff): 3.8 min (324 k-points) and 49 min (704 k-points) on 16 vCPUs (Intel Xeon).", "Our DFT code, r²SCAN single point (18 atoms, 768 k-points, spin-polarised): 6.6 min on 16 vCPUs (Intel Xeon).", "Together these used 16 vCPU-hours."]}}